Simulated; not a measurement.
{"formula": "Pt6Zn8Al", "space_group": "R-3", "property": "plasma frequency and Fermi velocity", "method": {"name": "r²SCAN", "program": "The DFT code and BoltzTraP2 26.3.1", "known_error": "In our tests on 28 metals, its plasma frequencies missed the measured ones by 13% in the median and were mostly too high, most of all in the magnets Fe and FeSn, at 1.7 and 2.6 times the measured."}, "notes": ["BoltzTraP2 interpolated the bands from 11501 irreducible k-points. The sums over the Fermi surface are at 300 K, without spin–orbit coupling. The plasma frequency is Drude's, unscreened. All electrons are taken to have one mean free path λ, which isn't calculated. Correlations that make electrons heavier are left out."], "values": {"plasma_frequency_eV": 5.69, "rms_fermi_velocity_1e5_m_per_s": 7.56, "resistivity_times_mean_free_path_1e-16_ohm_m2": 12.1, "lowest_plasma_frequency_eV": 5.56, "highest_plasma_frequency_eV": 5.76, "resistivity_times_mean_free_path_along_best_axis_1e-16_ohm_m2": 12.0, "resistivity_times_mean_free_path_along_worst_axis_1e-16_ohm_m2": 12.3}, "structure": {"cell": {"a": 7.319, "c": 15.543}, "sites": [["Pt", "18f", 0.0008, 0.3297, 0.0514], ["Zn", "6c", 0, 0, 0.3321], ["Zn", "18f", -0.0004, 0.3341, 0.8799], ["Al", "3a", 0, 0, 0]], "relaxed_in": "r²SCAN", "starting_structure": "a calculated one from the Alexandria database"}, "ground_state": {"method": "r²SCAN", "program": "dft", "energy_above_hull_meV_per_atom": 92, "magnetic_order": "none"}, "notes_on_the_results": {"notes": ["The plasma frequency is 5.76 eV in the ab plane and 5.56 along c, with a root mean square of 5.69. On their own k-mesh, these sums have 0.35 states per eV and atom at the Fermi level.", "The resistivity times λ is 12.0 × 10⁻¹⁶ Ω m² in the ab plane and 12.3 along c, with a harmonic mean of 12.1."]}, "run_times": {"this_property": ["r²SCAN single point with band energies, 25 runs (15 atoms, 162 k-points): from 17 s (bands at 56 k-points) to 2.8 min (bands at 1,045 k-points) on 16 vCPUs, summing to 26 min.", "BoltzTraP2, band interpolation and Boltzmann transport, 4 runs (15 atoms): from 6 s (7 bands, 172 irreducible k-points) to 17 s (7 bands, 1,342 irreducible k-points) on 4 vCPUs (AMD EPYC), summing to 39 s.", "BoltzTraP2, band interpolation and Boltzmann transport, 2 runs (15 atoms, 7 bands): 35 s (3,386 irreducible k-points) and 7.0 min (11,501 irreducible k-points) on 32 vCPUs (Intel Xeon).", "Together these used 11 vCPU-hours."]}}